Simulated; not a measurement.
{"formula": "KAl2(PO4)2F·4H2O", "space_group": "Pba2", "property": "piezoelectric response", "method": {"name": "r²SCAN+rVV10, from the Berry phases and stresses of strained cells, the Born charges and the vibrations at Γ, at 0 K, with the response to a field in r²SCAN", "program": "dft", "known_error": "In our tests of r²SCAN on three crystals like wurtzite, d₃₃ was 2 to 20% from the measured one, and a soft crystal's coefficients, or those whose electrons' and atoms' parts largely cancel, can be much further off."}, "notes": ["The H nuclei's zero-point motion is left out, and can change the response greatly where a hydrogen bond is short or a group of atoms turns easily.", "The coefficients are the independent ones of one domain, in Voigt's notation, with x along a and y in the plane of a and b. e is for a held strain, and d for a free crystal. Both change sign in the inverted crystal.", "The remaining notes are on the crystal's structure and ground state.", "The gap in r²SCAN+rVV10 is typically 20 to 30% too narrow, by our tests."], "structure": {"cell": {"a": 9.249, "b": 9.712, "c": 5.474}, "sites": [["K", "2a", 0, 0, 0.0011], ["Al", "4c", 0.1431, 0.3906, 0.0464], ["H", "4c", 0.0178, 0.729, 0.3637], ["H", "4c", 0.1468, 0.227, 0.4006], ["H", "4c", 0.2156, 0.8845, 0.4404], ["H", "4c", 0.2252, 0.5392, 0.4109], ["P", "4c", 0.1452, 0.6764, 0.7939], ["O", "4c", 0.0204, 0.324, 0.8133], ["O", "4c", 0.0725, 0.248, 0.2761], ["O", "4c", 0.1846, 0.7091, 0.5266], ["O", "4c", 0.2105, 0.536, 0.8614], ["O", "4c", 0.2021, 0.7864, 0.9693], ["O", "4c", 0.2369, 0.9585, 0.3227], ["F", "2b", 0, 0.5, 0.1803]], "relaxed_in": "r²SCAN+rVV10", "starting_structure": "a measured one from the Crystallography Open Database"}, "values": {"largest_longitudinal_e_C_per_m2": 0.8, "largest_longitudinal_d_pC_per_N": 9.3, "largest_shear_d_pC_per_N": 20.8, "size_of_hydrostatic_d_pC_per_N": 7.2, "largest_longitudinal_g_mV_m_per_N": 167, "largest_thickness_coupling_k2_percent": 11.5, "largest_shear_thickness_coupling_k2_percent": 18.7, "largest_clamped_film_e31f_C_per_m2": 0.48, "largest_harvesting_figure_GPa": 3.8, "e_C_per_m2": {"e15": -0.47, "e24": -0.67, "e31": -0.23, "e32": -0.17, "e33": -0.71}, "d_pC_per_N": {"d15": -13.8, "d24": -20.8, "d31": -1.7, "d32": 1.6, "d33": -7.1}, "elastic_constants_GPa": {"C11": 111, "C12": 58.0, "C13": 18.7, "C22": 119, "C23": 36.8, "C33": 103, "C44": 32.1, "C55": 34.2, "C66": 56.5}}, "ground_state": {"method": "r²SCAN+rVV10", "program": "dft", "energy_above_hull_meV_per_atom": 0, "magnetic_order": "none"}, "notes_on_the_results": {"notes": ["The longitudinal e is largest in size along (x, y, z) = (0.00, 0.61, 0.79), at −0.80 C/m². Of that, −0.09 comes from the electrons with the atoms held, and −0.71 from the atoms' shifts.", "A plate's most nearly longitudinal thickness vibration has a coupling k² of up to 11.5%, with the plate's normal along (x, y, z) = (0.00, 0.48, 0.88). Along it, the static permittivity with the cell held is 5.1, and the stiffness against stretching is 103 GPa. A shear thickness vibration's k² is up to 18.7%, with the normal along b. Its motion is along (x, y, z) = (0.00, 0.00, 1.00), with an e of 0.67 C/m² in size and a stiffness at zero field of 32.1 GPa. The static permittivity along that normal is 6.8.", "In a film that its substrate holds in the plane, the transverse coefficient e₃₁,f, which is the charge on its faces for a stretch in the plane, is up to 0.48 C/m² in size, with the film's normal along (x, y, z) = (0.00, 0.80, 0.60). With that normal, e₃₁,f is +0.48 C/m² for a stretch along (x, y, z) = (0.00, −0.60, 0.80), against 0.00 for one across that. Of the +0.48, +0.09 comes from the electrons with the atoms held, and +0.39 from the atoms' shifts. The harvesting figure e₃₁,f²/ε is up to 3.8 GPa, with the normal along (x, y, z) = (0.00, 0.77, 0.63), where the film's relative permittivity is 6.8.", "In size, the largest longitudinal d is 9.3 pC/N, along (x, y, z) = (0.00, 0.69, 0.73). The largest voltage coefficient g of a plate with electrodes on its faces, which is d over the free crystal's permittivity, both along its normal, is 167 mV m/N, along (x, y, z) = (0.56, 0.00, 0.83). The largest shear coefficient of any cut is 20.8 pC/N in size, with the field along b, and the shear in a plane that contains the field. The hydrostatic coefficient, which is the polarisation that an equal pressure on all sides gives, is 7.2 pC/N in size. For a field along the polar axis, in whichever sense gives the larger result, the least of the three principal strain coefficients is −1.6 pC/N."]}, "run_times": {"this_property": ["r²SCAN+rVV10 finite-difference Γ-point phonons with their ground state (52 atoms, 24 k-points): 8.0 min on 16 vCPUs (AMD EPYC).", "r²SCAN DFPT permittivity and Born charges with their ground state (52 atoms, 24 k-points, further k-points of its own for the field's response): 19 s on 16 vCPUs (AMD EPYC).", "r²SCAN+rVV10 single point with Berry-phase polarisation, 7 runs (52 atoms, 45 k-points): 11 to 17 s each on 16 vCPUs (AMD EPYC), summing to 1.7 min.", "Together these used 2.7 vCPU-hours."]}}